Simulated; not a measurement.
{"formula": "SrAg2GaF8", "space_group": "P2/m", "property": "Bader charges", "method": {"name": "r²SCAN, with Bader's analysis of the density", "program": "our DFT code", "known_error": "In our tests on over 100 crystals, our DFT code's and VASP's mean charges of an element differed by 0.01 e in the median, and by about 0.3 e at most, in perchlorates, where our DFT code's match a calculation with all the electrons."}, "notes": ["Sites are numbered by element in the order of the structure's list, and are given only where an element's atoms differ by 0.05 e or more.", "A Bader charge is not an oxidation state: in a salt it's usually smaller, and in an alloy it also counts how the atoms share the space.", "Our own script averages the atoms' charges, and gives any maximum of the density on a bond between two like atoms of a non-metal or metalloid to those atoms.", "The remaining notes are on the crystal's structure and ground state.", "r²SCAN can choose the wrong magnetic order, or give one to a crystal that really has none."], "caution": "The crystal's structure or ground state is in some doubt; see the notes after the results.", "structure": {"cell": {"a": 4.555, "b": 7.035, "c": 5.331, "beta": 96.16}, "sites": [["Ag", "2i", 0, 0.2618, 0], ["Sr", "1g", 0.5, 0, 0.5], ["Ga", "1h", 0.5, 0.5, 0.5], ["F", "2m", 0.0267, 0, 0.2409], ["F", "2n", 0.1365, 0.5, 0.2808], ["F", "4o", 0.3874, 0.2999, 0.7084]], "relaxed_in": "r²SCAN", "starting_structure": "a calculated one from the Alexandria database"}, "values": {"mean_charges_e": {"Ag": 1.06, "Sr": 1.74, "Ga": 2.19, "F": -0.76}, "charges_of_unlike_sites_e": {"F1": -0.73, "F2": -0.72, "F3": -0.79}, "mean_basin_volumes_Å3": {"Ag": 17.4, "Sr": 17.0, "Ga": 6.6, "F": 13.8}}, "ground_state": {"method": "r²SCAN", "program": "our DFT code", "energy_above_hull_meV_per_atom": 64, "magnetic_order": "ferromagnetic", "kind_of_order_is_decided_in_this_method": false}, "notes_on_the_results": {"notes": ["The remaining notes are on the crystal's structure and ground state.", "The magnetic order is undecided, since the lowest states are too close to rank with confidence.", "The gap depends on the order: in r²SCAN and on the same k-points, another state, with opposed spins and no net moment, has a gap that is 0.22 eV wider.", "Without a U, the gap in r²SCAN of a compound with moments on an open d shell can be several times too narrow."]}, "run_times": {"this_property": ["Our DFT code, r²SCAN single point with Bader charges (12 atoms, 256 k-points, spin-polarised): 25 s on 16 vCPUs (AMD EPYC)."]}}